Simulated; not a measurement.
{"formula": "Er(SeO3)F", "space_group": "P2_1/c", "property": "elastic stiffness", "method": {"name": "r²SCAN, from the stresses under strains of about 1% with the atoms relaxed, at 0 K", "program": "our DFT code", "known_error": "In our tests of r²SCAN on semiconductors and insulators without moments, the bulk modulus was typically 6% from the measured one (167 crystals), and the shear modulus 4%, mostly too high (57)."}, "notes": ["The constants are the independent ones, in Voigt's notation, with x along a and y in the plane of a and b.", "The first three moduli are a polycrystal's, as Hill's means of Reuss's and Voigt's bounds, and they give the sound speeds and the Debye temperature. The hydrostatic bulk modulus is a single crystal's, in the limit of zero pressure. The minimum conductivity is Cahill's estimate of what vibrations alone would carry in the same solid fully disordered, at high temperature, and isn't the crystal's.", "An elastically stable crystal can still have unstable vibrations.", "With 4f held in the core, any softening from those electrons' order or their response to a strain is left out. In our tests on 19 such crystals of trivalent lanthanides, eight of them elements, the bulk modulus was typically 4% from the measured one.", "The remaining notes are on the crystal's structure and ground state.", "Er is calculated as trivalent, with its 4f electrons held in the core, so their moment and levels are left out. Its PAW file is pslibrary's, regenerated with an added f projector that was set by agreement with VASP.", "The gap in r²SCAN is usually too narrow, but the 4f levels that are left out, above all Pr's and Tb's, can really lie inside a wide gap, and make the real one narrower still."], "structure": {"cell": {"a": 6.526, "b": 6.854, "c": 7.105, "beta": 98.58}, "sites": [["Er", "4e", 0.1377, 0.1413, 0.3245], ["Se", "4e", 0.3532, 0.6188, 0.2899], ["O", "4e", 0.1749, 0.0315, 0.6486], ["O", "4e", 0.1778, 0.6932, 0.7799], ["O", "4e", 0.4836, 0.1851, 0.361], ["F", "4e", 0.1636, 0.1179, 0.0252]], "relaxed_in": "r²SCAN", "starting_structure": "a calculated one from the Materials Project"}, "values": {"bulk_modulus_GPa": 75.0, "shear_modulus_GPa": 49.7, "young_modulus_GPa": 122, "poisson_ratio": 0.23, "elastically_stable": true, "elastic_constants_GPa": {"C11": 230, "C12": 36.7, "C13": 32.9, "C22": 128, "C23": 35.6, "C33": 143, "C44": 46.5, "C55": 36.1, "C66": 46.3, "C15": -8.7, "C25": -13.8, "C35": -12.1, "C46": -4.0}, "density_g_per_cm3": 6.62, "hydrostatic_bulk_modulus_GPa": 71.0, "bulk_modulus_bounds_GPa": [71.0, 79.1], "shear_modulus_bounds_GPa": [47.2, 52.2], "universal_anisotropy_index": 0.64, "bulk_over_shear_modulus": 1.51, "young_moduli_along_x_y_z_GPa": [215, 113, 129], "linear_compressibilities_along_x_y_z_per_TPa": [2.81, 6.04, 5.25], "longitudinal_sound_speed_km_per_s": 4.62, "transverse_sound_speed_km_per_s": 2.74, "mean_sound_speed_km_per_s": 3.03, "debye_temperature_K": 383, "minimum_lattice_thermal_conductivity_W_per_m_K": 1.0}, "ground_state": {"method": "r²SCAN", "program": "our DFT code", "energy_above_hull_meV_per_atom": 0, "magnetic_order_without_4f_moments": "none"}, "run_times": {"this_property": ["Our DFT code, r²SCAN relaxation in a fixed cell for the elastic constants, 9 runs (24 atoms, 60 k-points): from 12 s (5 steps) to 31 s (6 steps) on 16 vCPUs (AMD EPYC), summing to 3.4 min."]}}